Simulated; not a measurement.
{"formula": "CdZn3Se4", "space_group": "P-4m2", "property": "second-order optical susceptibility", "method": {"name": "r²SCAN perturbation theory to third order, for the electrons at low frequency with the ions held, on the structure from r²SCAN+rVV10", "program": "The DFT code, with our own scripts for the figures over directions", "known_error": "In our tests on 17 crystals with gaps over 1.5 eV in r²SCAN, a main entry was typically 15% from the one measured with infrared light and at worst 3 times it, in NaNO₂, and small entries were far rougher."}, "notes": ["The response has local fields but no excitons, and keeps r²SCAN's own gap, which is about 1.6 eV on its k-mesh, though a mesh can miss the band edges.", "d is half of χ⁽²⁾, in Voigt's notation with x, y and z along a, b and c. Symmetry, and Kleinman's at low frequency, gives the entries that aren't listed, and all change sign in the inverted crystal.", "A powder's d is Kurtz and Perry's root mean square over orientations, which ignores phase matching. The largest d is a size, without its sign.", "The remaining notes are on the crystal's structure and ground state.", "The gap in r²SCAN+rVV10 is typically 20 to 30% too narrow, by our tests."], "values": {"powder_d_pm_per_V": 20.6, "largest_d_with_pump_and_harmonic_polarised_alike_pm_per_V": 28.2, "light_polarised_for_that_d": "at θ = 55° from z and φ = 0° from x", "d_pm_per_V": {"d31": -24.4}, "refractive_indices_for_light_polarised": {"across c": 2.537, "along c": 2.547}, "miller_ratio_pm_per_V": 0.127}, "structure": {"cell": {"a": 4.051, "c": 11.604}, "sites": [["Cd", "1a", 0, 0, 0], ["Zn", "1d", 0, 0, 0.5], ["Zn", "2f", 0.5, 0.5, 0.2616], ["Se", "2g", 0, 0.5, 0.1432], ["Se", "2g", 0, 0.5, 0.6192]], "relaxed_in": "r²SCAN+rVV10", "starting_structure": "a calculated one from the Alexandria database"}, "ground_state": {"method": "r²SCAN+rVV10", "program": "dft", "energy_above_hull_meV_per_atom": 10, "magnetic_order": "none"}, "notes_on_the_results": {"notes": ["Miller's ratio is the powder's d over the cube of the mean linear susceptibility. The run bounds its own numerical error at 0.06 pm/V in an entry of d."]}, "run_times": {"this_property": ["r²SCAN DFPT Raman tensors and χ⁽²⁾ with their ground state (8 atoms, 72 k-points, 576-point k-mesh for the density and further k-points of its own for the field's response): 3.8 min on 16 vCPUs (AMD EPYC)."]}}